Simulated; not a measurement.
{"formula": "La2CuAg", "space_group": "Amm2", "property": "electric field gradients and quadrupole couplings", "method": {"name": "r²SCAN", "program": "dft", "known_error": "In our tests on 74 crystals, none a known magnet or with a U, 83 quadrupole couplings lay typically 10% from the measured ones, but small ones can be far off, and in four salts with nearly degenerate d orbitals Fe's Mössbauer splittings were mostly 1.6 to 3 times too large."}, "notes": ["The gradients are for atoms at rest. Vzz is the tensor's principal value of largest size. A coupling is the size of eQVzz/h, for the isotope's tabulated quadrupole moment Q (Stone, IAEA, INDC(NDS)-0833, 2021). A site's number counts its element's sites in the structure's order.", "The gradients are those of the magnetic state, whose order, uneven filling of the orbitals or slight distortion can give a site a gradient or an asymmetry that the structure's symmetry forbids. Where it makes a site's atoms differ, the largest is given. An NQR line leaves out the hyperfine field of that order, which would split it."], "caution": "Some of these results are doubtful; see the notes after them.", "values": {"sites": {"La1": {"Vzz_1e21_V_per_m2": 5.8, "asymmetry": 0.77, "isotope": "139La", "quadrupole_coupling_size_MHz": 28.9, "highest_NQR_line_MHz": 5.8}, "La2": {"Vzz_1e21_V_per_m2": 4.86, "asymmetry": 0.57, "isotope": "139La", "quadrupole_coupling_size_MHz": 24.2, "highest_NQR_line_MHz": 5.02}, "Cu": {"Vzz_1e21_V_per_m2": -3.68, "asymmetry": 0.48, "Vzz_axis": "along a", "isotope": "63Cu", "quadrupole_coupling_size_MHz": 19.6, "highest_NQR_line_MHz": 10.1}, "Ag": {"Vzz_1e21_V_per_m2": -9.01, "asymmetry": 0.55}}}, "structure": {"cell": {"a": 4.75, "b": 4.083, "c": 11.141}, "sites": [["La", "2a", 0, 0, 0], ["La", "2b", 0.5, 0, 0.2826], ["Cu", "2a", 0, 0, 0.7103], ["Ag", "2b", 0.5, 0, 0.573]], "relaxed_in": "r²SCAN", "starting_structure": "a calculated one from the Alexandria database"}, "ground_state": {"method": "r²SCAN", "program": "dft", "energy_above_hull_meV_per_atom": 33, "magnetic_order": "ferromagnetic", "kind_of_order_is_decided_in_this_method": false}, "notes_on_the_results": {"notes": ["By Löwdin's projections, Cu's d orbitals hold 9.71 electrons, and dxy + dx²−y² − (dxz + dyz)/2 − dz² is 0.00, with z along the axis of Vzz. These counts move charge from anions to cations, so they compare only between sites with like neighbours, and to about 0.03 electron. A positive imbalance makes Vzz more positive, but uneven p orbitals, which aren't counted, often outweigh it.", "At La1, La2 and Ag, a coarser mesh of k-points may change the gradient by up to a quarter, or by 0.04 × 10²¹ V/m² where it is small.", "The remaining notes are on the crystal's structure and ground state.", "The crystal's relaxation began in space group Pm with 4 atoms in the primitive cell, and ended within 0.03 Å of the higher symmetry of space group Amm2.", "Another structure of this formula, one from OQMD in space group Pmc2_1, lies 16 meV per atom below the crystal.", "The magnetic order is undecided, since a rougher run with opposed spins, which are slight within the atomic spheres, ended near or below parallel spins and wasn't followed up. DFT often gives a metal weak moments that the real one lacks, so this one's may not be real."]}, "run_times": {"this_property": ["r²SCAN single point with electric field gradients, 2 runs (4 atoms, spin-polarised): 74 s (3,900 k-points) and 8.9 min (9,438 k-points) on 16 vCPUs.", "r²SCAN single point (4 atoms, 1,920 k-points, spin-polarised): 72 s on 16 vCPUs (Intel Xeon).", "Together these used 3.0 vCPU-hours."]}}